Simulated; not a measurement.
{"formula": "BaPu2O4", "space_group": "Fd-3m", "property": "band gap", "method": {"name": "HSE06, without phonons or spin–orbit coupling", "program": "dft", "known_error": "We have no test on such magnets, and in our tests on four magnetic dioxides of actinides HSE06 missed the measured gap by 0.3 eV on average."}, "notes": ["HSE06 with spin–orbit coupling isn't set up here for magnets.", "Spin–orbit coupling, which is left out, splits a partly filled f shell, and may change this gap markedly.", "The remaining notes are on the crystal's structure and ground state.", "A partly filled 5f shell has several states in r²SCAN, and a calculation can end in one that is up to 0.1 eV per atom above the lowest, with another gap and another ranking of the magnetic orders.", "r²SCAN can give a metal moments that are too large, or that the real one lacks, and can choose the wrong order."], "caution": "The crystal's structure or ground state is in some doubt; see the notes after the results.", "values": {"band_gap_eV": 1.16, "gap_type": "direct", "valence_top_at": "Γ", "conduction_bottom_at": "Γ", "least_direct_gap_eV": 1.16, "band_gap_with_spin_orbit_eV": null}, "structure": {"origin_choice": 2, "cell": {"a": 10.252}, "sites": [["Ba", "8a", 0.125, 0.125, 0.125], ["Pu", "16d", 0.5, 0.5, 0.5], ["O", "32e", 0.27, 0.27, 0.27]], "relaxed_in": "r²SCAN", "starting_structure": "a calculated one from the Open Quantum Materials Database"}, "ground_state": {"method": "r²SCAN", "program": "dft", "energy_above_hull_meV_per_atom": 0, "band_gap_eV": 0.0, "band_gap_with_spin_orbit_eV": 0.0, "magnetic_order": "ferromagnetic"}, "notes_on_the_results": {"notes": ["Both edges belong to the majority spin.", "The structure was relaxed as a metal's, since r²SCAN leaves it no gap.", "The remaining notes are on the crystal's structure and ground state.", "The ground state's moments on plutonium are the spins alone, without the orbital moments that spin–orbit coupling brings. The real moments on plutonium, and their order, may be quite different, or they may vanish.", "r²SCAN puts the filled 5f levels of plutonium too high and the empty ones too low, which can close a gap, and then makes its magnetic order unreliable. Such salts are usually insulators, so the real crystal may well have a gap.", "Spin–orbit coupling takes the ground state's density of states at the Fermi level from 0.04 to 0.21 per eV per atom."]}, "run_times": {"this_property": ["HSE06 single point with band energies (14 atoms, 4×4×4 k-mesh, bands at 1 k-point, spin-polarised): 2.5 min on 16 vCPUs (Intel Xeon).", "HSE06 single point with band energies (14 atoms, 4×4×4 k-mesh, bands at 1 k-point, spin-polarised): 1.7 min on 32 vCPUs (Intel Xeon).", "PBEsol+U single point, 2 runs (14 atoms, 2×2×2 k-mesh, spin-polarised): 7 s each on 4 vCPUs (AMD EPYC).", "PBEsol+U search for the lowest filling of the orbitals (14 atoms, 2×2×2 k-mesh, spin-polarised, light settings): 23 s on 4 vCPUs (AMD EPYC).", "Together these used 98 vCPU-minutes."]}}